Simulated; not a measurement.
{"formula": "Ni2Pt", "space_group": "C2/m", "property": "magnetic ground state among collinear orders", "method": {"name": "r²SCAN", "program": "dft", "known_error": "On metals of V to Ni other than oxides and halides in our tests, it told rightly whether a magnet has a net moment or is an antiferromagnet in 82 of 96, made strong magnets' net moments 14% too large on average, and gave moments to 13 of 22 that have no magnetic order. Its competing phases and elements may have used any of our builds. Put on one zero, their energies agreed within 0.13 meV per atom in nine of ten, but about one magnetic run in fifty ended in another state."}, "notes": ["The moments are spins alone, and a site's is that within a sphere whose radius is about 0.4 of its atom's shortest bond.", "A label such as Ni1 counts that element's sites, in the structure's order.", "The values with spin–orbit coupling rest on a further run, with no atom moved and the spins started along c. All the others leave it out.", "Moments that are too large can reverse the polarisation's sign, as they do in iron.", "In our tests r²SCAN made most magnetic metals' net moments too large, a few by over half. A weak moment can be several times too large, and even a large one may not be real."], "caution": "Some of these results are doubtful; see the notes after them.", "values": {"magnetic_order": "ferromagnetic", "kind_of_order_is_decided_in_this_method": true, "net_moment_μB_per_formula_unit": 1.97, "magnetisation_T": 0.62, "site_moments_μB": {"Ni1": 0.95, "Ni2": 0.85, "Ni3": 0.88, "Pt1": 0.34, "Pt2": 0.36}, "spin_polarisation_at_fermi_level_percent": -74, "with_spin_orbit": {"sizes_of_spin_moments_μB": {"Ni": {"from": 0.83, "to": 0.94}, "Pt": 0.35}, "net_spin_moment_μB_per_formula_unit": 1.95}, "without_it_on_the_same_k_points": {"sizes_of_spin_moments_μB": {"Ni": 0.9, "Pt": 0.37}, "net_spin_moment_μB_per_formula_unit": 2.01}, "list_of_orders": [{"order": "parallel spins", "energy_meV_per_magnetic_atom": 0}, {"order": "spins opposed in none of the Ni1–Ni1 pairs at 2.51 Å, none of the Ni1–Ni3 pairs at 2.53 Å, half of the Ni3–Pt2 pairs at 2.57 Å and half of the Ni3–Ni3 pairs at 2.59 Å (0.2 μB on only half of the Pt)", "energy_meV_per_magnetic_atom": 59}, {"order": "spins opposed in all of the Ni1–Ni1 pairs at 2.51 Å, none of the Ni1–Ni3 pairs at 2.53 Å and all of the Ni3–Ni3 pairs at 2.59 Å (0.3 μB on only half of the Pt)", "energy_meV_per_magnetic_atom": 72}]}, "structure": {"cell": {"a": 7.273, "b": 7.377, "c": 5.837, "beta": 108.65}, "sites": [["Ni", "4i", 0.0758, 0, 0.3348], ["Ni", "4i", 0.2492, 0, -0.0044], ["Ni", "8j", 0.1639, 0.2491, 0.663], ["Pt", "4g", 0, 0.2398, 0], ["Pt", "4i", 0.4056, 0, 0.658]], "relaxed_in": "r²SCAN", "starting_structure": "a calculated one from the Alexandria database"}, "ground_state": {"method": "r²SCAN", "program": "dft", "energy_above_hull_meV_per_atom": 19}, "notes_on_the_results": {"notes": ["By their coarse meshes of k-points, the list's energies can be several meV off.", "The polarisation is averaged over about 0.1 eV, and is negative since it favours the minority spin.", "Another structure of this formula, one from Alexandria in space group Cmcm, lies 12 meV per atom below the crystal.", "This is the lowest state found from 44 collinear starts. The list's distances and energies, per Ni, are from rougher runs with fewer k-points, on the structure relaxed from parallel spins. With the two compared states relaxed and with the full k-points, the best other state lies 58 meV per Ni higher. The list leaves out further states, from +76 up."]}}